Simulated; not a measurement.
{"formula": "CeMg12", "space_group": "I4/mmm", "property": "a calculation that gave no result", "of": {"calculation": "the vibrations' shifts with pressure"}, "method": {"name": "the vibrations' shifts with pressure, for the crystal as relaxed in r²SCAN", "program": "dft"}, "notes": ["The remaining notes are on the crystal's structure and ground state.", "r²SCAN leaves the 4f electron of trivalent Ce at the Fermi level, which can make an insulator a metal. A partly filled 4f shell has several states in r²SCAN, and a calculation can end in one that is up to 0.1 eV per atom above the lowest.", "r²SCAN can give a metal moments that are too large, or that the real one lacks, and can choose the wrong order."], "caution": "The crystal's structure or ground state is in some doubt; see the notes after the results.", "structure": {"cell": {"a": 10.303, "c": 5.894}, "sites": [["Ce", "2a", 0, 0, 0], ["Mg", "8f", 0.25, 0.25, 0.25], ["Mg", "8i", 0.3524, 0, 0], ["Mg", "8j", 0.2862, 0.5, 0]], "relaxed_in": "r²SCAN", "starting_structure": "a calculated one from the Materials Project"}, "ground_state": {"method": "r²SCAN", "program": "dft", "energy_above_hull_meV_per_atom": 0, "magnetic_order": "antiferromagnetic", "kind_of_order_is_decided_in_this_method": false}, "notes_on_the_results": {"notes": ["No shifts with pressure are given, since the moments end in another state, even with no strain.", "The remaining notes are on the crystal's structure and ground state.", "The magnetic order is undecided, since the lowest states are too close to rank with confidence."]}, "run_times": {"this_calculation": ["r²SCAN relaxation in a fixed cell, 5 runs (26 atoms, 180 k-points, spin-polarised): from 4.3 min to 7.1 min (both of those: 2 steps) on 16 vCPUs (AMD EPYC), summing to 29 min.", "r²SCAN relaxation in a fixed cell, 3 runs (26 atoms, 180 k-points, spin-polarised): from 14 min (3 steps) to 19 min (2 steps) on 32 vCPUs (AMD EPYC), summing to 48 min.", "r²SCAN relaxation in a fixed cell, with its SCF unconverged, 3 runs (26 atoms, 180 k-points, spin-polarised): 5.7 to 6.4 min each on 16 vCPUs (AMD EPYC), summing to 18 min.", "Together these used 38 vCPU-hours."]}}